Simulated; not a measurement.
{"formula": "Ag2ZnGeS4", "space_group": "I-4", "property": "vacancy", "of": {"defect": "Ge vacancy", "charge": 0}, "method": {"name": "r²SCAN supercell, relaxed in a fixed cell", "program": "dft", "known_error": "In 25 pure metals the vacancy's energy was 0.3 eV from the measured one on average and up to 1.1 eV off, and five vacancies other than O's in compounds with a gap were 0.2 to 1.1 eV too low; no alloy or metallic compound was checked, and of magnetic compounds only two oxides, whose O vacancies were 0.3 and 0.9 eV too high."}, "notes": ["It is in a supercell of 64 atoms that repeats every 11.5 Å.", "In the compound the chemical potential of Ge is at most its element's, and wherever it is lower, the vacancy costs less by as much.", "Only the neutral defect was calculated, though in a crystal with a gap a charged one may cost less.", "The remaining notes are on the crystal's structure and ground state.", "r²SCAN puts Cu's and Ag's filled d levels too high, so such a compound's gap is typically 0.6 to 1.1 eV too narrow, and can close."], "caution": "Some of these results are doubtful; see the notes after them.", "values": {"formation_energy_with_its_atom_put_in_its_element_eV": 4.03, "element_as": "Ge (space group Fd-3m)", "change_of_net_moment_muB": 0.0}, "structure": {"cell": {"a": 5.743, "c": 10.414}, "sites": [["Ag", "2a", 0, 0, 0], ["Ag", "2c", 0, 0.5, 0.25], ["Zn", "2b", 0, 0, 0.5], ["Ge", "2d", 0, 0.5, 0.75], ["S", "8g", 0.2101, 0.2598, 0.6275]], "relaxed_in": "r²SCAN", "starting_structure": "a calculated one from the Materials Project"}, "ground_state": {"method": "r²SCAN", "program": "dft", "energy_above_hull_meV_per_atom": 0, "magnetic_order": "none"}, "notes_on_the_results": {"notes": ["With no atom moved, it would take 5.99 eV in a run without spin, and perhaps far less with spin.", "Relaxing moves the nearest atoms: 4 S by between 1.21 Å inwards and 0.04 Å outwards. That counts only the distance from the site, and the whole move is up to 1.78 Å. The distances that shorten by 0.4 Å or more, to under 3.6 Å, are 2 S–S from 3.65 to 2.10 Å, 2 Ag–Ag from 3.88 to 3.24 Å, 1 Ag–Zn from 3.88 to 3.13 Å, 1 Ag–Ag from 3.88 to 3.40 Å, 2 Ag–Zn from 3.88 to 3.41 Å, 1 Ag–Zn from 4.06 to 3.57 Å and 2 more, which may include new bonds. One further Zn atom moves by 0.7 Å.", "The crystal's gap in r²SCAN is 1.45 eV, and the vacancy leaves 2.0 electrons in it, about 0.4 eV above the valence band. Further filled levels lie up to about 0.3 eV above the valence band.", "A learned potential (PET-OMat) gave DFT its first guess. It also pushed the atoms around this vacancy to look for other minima, and the lowest that it reached in that way led DFT to the same energy as another starting structure. Five further starting structures for DFT had a new bond or two between the vacancy's anions, or one anion moved into the empty site. One of the first kind gave the lowest form. Also relaxed: the same site from its first guess, 0.12 eV higher (its largest move is S's 0.80 Å and its shortest new contact is S–S at 2.12 Å); the same site from a starting structure with bonded anions, 0.70 eV higher (its largest move is S's 1.21 Å, its shortest new contact is S–S at 2.12 Å and its highest filled level lies about 0.5 eV above the valence band); the same site from the undistorted crystal, 1.28 eV higher (its largest move is Ag's 0.22 Å)."]}, "run_times": {"this_property": ["The learned potential PET-OMat, relaxations of a supercell with a vacancy (63 atoms, 1 defect position): 37 s on 16 vCPUs (AMD EPYC).", "r²SCAN relaxation in a fixed cell, 10 runs (9 k-points): from 29 s (63 atoms, 6 steps) to 2.0 min (63 atoms, 16 steps) on 16 vCPUs (AMD EPYC), summing to 12 min.", "r²SCAN single point, 21 runs (63 atoms): from 11 s (16 k-points) to 68 s (9 k-points, spin-polarised) on 16 vCPUs (AMD EPYC), summing to 14 min.", "r²SCAN single point, 2 runs (8 atoms): 8 s (72 k-points) and 9 s (128 k-points) on 4 vCPUs (AMD EPYC).", "Together these used 7.1 vCPU-hours.", "Its runs, timed or not, include those on the perfect crystal, but not any shared ones behind its element's energy."]}}